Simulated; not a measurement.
{"formula": "ZrSe2", "space_group": "P-3m1", "property": "point defect", "of": {"defect": "Sc on Zr's site"}, "method": {"name": "r²SCAN+rVV10 supercell at one k-point, searched from several starting structures in PBEsol, corrected for its size, and set against HSE06's band edges", "program": "VASP 6.6.1, with our DFT code for the band edges and the permittivity, and pydefect 0.10.1 for the correction", "known_error": "Twenty-four acceptors' levels were 0.26 eV from measured ones on average, and mostly too deep; formation energies were 0.5 eV off for Schottky and Frenkel pairs, nearly all in halides, and a like calculation of neutral oxygen vacancies was 0.8 eV off."}, "notes": ["Charges from +1 to −1 were calculated, in a supercell of 54 atoms whose images lie 11.4 Å apart. There, at one mean-value k-point, away from Γ, VASP relaxed seven defect structures with PBEsol, and then, with r²SCAN+rVV10, the best at each charge that the defect held. A relaxation stops, often at its first step in the second functional, once it is predicted to gain under 4 meV more in the first or 8 meV in the second, and that gain is counted. One that runs out of steps may have up to 50 meV left. The size correction (after Kumagai and Oba) uses a static permittivity of 7 to 58 by axis.", "Where Sc has a partly filled d or f shell, its levels are less sure, since r²SCAN misplaces such a shell.", "Only the nearest neighbours are listed, so longer bonds may be left out."], "caution": "Some of these results are doubtful; see the notes after them.", "structure": {"cell": {"a": 3.788, "c": 6.183}, "sites": [["Zr", "1a", 0, 0, 0], ["Se", "2d", "1/3", "2/3", 0.2537]], "relaxed_in": "r²SCAN+rVV10", "starting_structure": "a calculated one from the Materials Project"}, "values": {"host_band_gap_eV": 0.96, "stable_charges": [0, -1], "transition_levels": [{"charges": "0/-1", "above_valence_band_eV": 0.01, "below_conduction_band_eV": 0.96, "kind": "shallow acceptor"}], "formation_energy_with_fermi_level_at_valence_band_top_eV": {"0": 0.72, "-1": 0.72}, "formation_energy_with_fermi_level_in_mid_gap_eV": 0.24, "growth_for_these_energies": {"favours_the_defect": "most", "chemical_potentials_from_elements_at_0_K_eV": {"Sc": -4.55, "Zr": -4.18}, "in_equilibrium_with": ["solid ZrSe₃ from the Materials Project", "solid Sc₂Se₃ from the Materials Project"]}}, "ground_state": {"method": "r²SCAN+rVV10", "program": "our DFT code", "energy_above_hull_meV_per_atom": 0, "magnetic_order": "none"}, "notes_on_the_results": {"notes": ["Aligned by the mean electrostatic potential, HSE06's valence-band top lies 0.19 eV below r²SCAN+rVV10's, and its conduction-band bottom 0.18 eV above r²SCAN+rVV10's, whose gap is 0.60 eV with the supercell's settings. Unless it is said below, a deep level stays put while those edges move, so its depth changes by that edge's shift.", "The level (0/−1) is shallow: no deeper state of its hole was found by a search that began in PBEsol, and a hydrogen-like model with a calculated band mass of 0.46 free-electron masses binds it by under 0.01 eV.", "At a charge of −1, it has 6 Se at 2.70 Å, where Zr had 6 Se at 2.69 Å.", "With the Fermi level at the valence-band top, the formation energy is 1.84 eV at a charge of +1. By these runs that charge is never stable, and in a larger cell the defect may not keep it.", "With the Fermi level less than 0.24 eV below the conduction-band bottom its energy is below zero, so it would form until it had pushed the Fermi level back.", "The remaining notes are on the crystal's structure and ground state.", "At its size, the gap in r²SCAN+rVV10 is typically 20 to 40% too narrow, by our tests, and can be under half the real one."]}, "run_times": {"this_property": ["Our DFT code, r²SCAN single point, 2 runs (3 atoms): 5 s (144 k-points) and 7 s (576 k-points) on 4 vCPUs (Intel Xeon).", "Our DFT code, r²SCAN single point with band energies, 4 runs (3 atoms): from 4 s (320 k-points, bands at 12 k-points) to 9 s (320 k-points, bands at 33 k-points) on 4 vCPUs, summing to 25 s.", "Our DFT code, HSE06 single point with band energies (3 atoms, 240 k-points, bands at 3 k-points): 26 s on 16 vCPUs (AMD EPYC).", "Our DFT code, r²SCAN DFPT Γ-point phonons, permittivity and Born charges with their ground state (3 atoms, 320 k-points, 1,352-point k-mesh for the density and further k-points of its own for the field's response): 45 s on 4 vCPUs (AMD EPYC).", "pydefect, finite-size charge corrections, 9 runs: 2 to 3 s each on 4 vCPUs, summing to 26 s.", "Its runs, timed or not, include those on the perfect crystal, and any on an element, but not those behind its hull of competing phases."]}}